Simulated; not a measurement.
{"formula": "HfP2O6F2", "space_group": "P-3m1", "property": "infrared spectrum", "method": {"name": "r²SCAN+rVV10, from the harmonic vibrations at Γ and the Born charges, with the response to a field in r²SCAN", "program": "dft", "known_error": "In our tests of r²SCAN on 200 measured infrared and Raman lines of 41 crystals, half of the frequencies were within 1.6% and nine in ten within 7%, soft ones worst, but no intensity was compared with a measurement."}, "notes": ["By symmetry, the optical modes are 4A1g + 5Eg, seen in Raman spectra alone; 4A2u + 5Eu, seen in infrared spectra alone; and A1u + A2g, seen in neither.", "Only a few kinds of bond are examined in naming a mode's motion, so it may also stretch others.", "The lines are at their harmonic, transverse frequencies. Stability away from Γ wasn't calculated. Intensities are areas, averaged over directions and for a mole of the formula as it's written. A relative one has the largest as 100, and is null where symmetry forbids the line. Brackets give the direction of the field that is absorbed. Only the main shares of the kinetic energy are given.", "The values leave out spin–orbit coupling.", "The remaining notes are on the crystal's structure and ground state.", "The gap in r²SCAN+rVV10 is typically 20 to 30% too narrow, by our tests."], "caution": "Some of these results are doubtful; see the notes after them.", "structure": {"cell": {"a": 5.431, "c": 5.721}, "sites": [["Hf", "1a", 0, 0, 0], ["P", "2d", "1/3", "2/3", 0.275], ["O", "6i", 0.1788, 0.8212, 0.2051], ["F", "2d", "1/3", "2/3", 0.5457]], "relaxed_in": "r²SCAN+rVV10", "starting_structure": "a calculated one, made by putting other elements into a structure from the Materials Project or the Crystallography Open Database and relaxing it with the learned potential PET-OMat"}, "values": {"infrared_active_lines": 9, "strongest_line_cm-1": 1114, "its_intensity_km_per_mol": 6801, "total_intensity_km_per_mol": 9982, "highest_polar_longitudinal_frequency_cm-1": 1298, "lines": [{"frequency_cm-1": 8, "symmetry": "Eg", "relative_intensity": null, "raman_active": true, "kinetic_energy": "O 79%", "motion": "turns PO₃F groups"}, {"frequency_cm-1": 64, "symmetry": "A2g", "relative_intensity": null, "raman_active": false, "kinetic_energy": "O 100%", "motion": "turns PO₃F groups"}, {"frequency_cm-1": 170, "symmetry": "A1u", "relative_intensity": null, "raman_active": false, "kinetic_energy": "O 100%", "motion": "turns PO₃F groups"}, {"frequency_cm-1": 171, "symmetry": "Eu (⊥ c)", "relative_intensity": 0, "raman_active": false, "kinetic_energy": "O 52%, F 47%", "motion": "turns PO₃F groups"}, {"frequency_cm-1": 207, "symmetry": "Eg", "relative_intensity": null, "raman_active": true, "kinetic_energy": "F 68%, O 17%", "motion": "shifts PO₃F groups"}, {"frequency_cm-1": 210, "symmetry": "Eu (⊥ c)", "relative_intensity": 14, "raman_active": false, "kinetic_energy": "Hf 48%, O 28%, F 19%"}, {"frequency_cm-1": 254, "symmetry": "A1g", "relative_intensity": null, "raman_active": true, "kinetic_energy": "O 37%, P 37%, F 25%", "motion": "shifts PO₃F groups"}, {"frequency_cm-1": 260, "symmetry": "A2u (∥ c)", "relative_intensity": 3, "raman_active": false, "kinetic_energy": "Hf 52%, O 23%"}, {"frequency_cm-1": 369, "symmetry": "Eu (⊥ c)", "relative_intensity": 3, "raman_active": false, "kinetic_energy": "O 84%, F 16%", "motion": "bends PO₃F groups"}, {"frequency_cm-1": 403, "symmetry": "Eg", "relative_intensity": null, "raman_active": true, "kinetic_energy": "O 91%", "motion": "bends PO₃F groups"}, {"frequency_cm-1": 475, "symmetry": "A2u (∥ c)", "relative_intensity": 5, "raman_active": false, "kinetic_energy": "O 56%, P 25%, F 18%", "motion": "bends PO₃F groups"}, {"frequency_cm-1": 516, "symmetry": "A1g", "relative_intensity": null, "raman_active": true, "kinetic_energy": "O 66%, F 19%, P 15%", "motion": "bends PO₃F groups"}, {"frequency_cm-1": 580, "symmetry": "Eu (⊥ c)", "relative_intensity": 0, "raman_active": false, "kinetic_energy": "O 51%, P 37%", "motion": "bends PO₃F groups"}, {"frequency_cm-1": 583, "symmetry": "Eg", "relative_intensity": null, "raman_active": true, "kinetic_energy": "O 51%, P 40%", "motion": "bends PO₃F groups"}, {"frequency_cm-1": 896, "symmetry": "A2u (∥ c)", "relative_intensity": 9, "raman_active": false, "kinetic_energy": "F 58%, P 39%", "motion": "stretches P–F"}, {"frequency_cm-1": 897, "symmetry": "A1g", "relative_intensity": null, "raman_active": true, "kinetic_energy": "F 56%, P 38%", "motion": "stretches P–F"}, {"frequency_cm-1": 1093, "symmetry": "A2u (∥ c)", "relative_intensity": 12, "raman_active": false, "kinetic_energy": "O 93%", "motion": "stretches P–O symmetrically"}, {"frequency_cm-1": 1114, "symmetry": "Eu (⊥ c)", "relative_intensity": 100, "raman_active": false, "kinetic_energy": "O 60%, P 40%", "motion": "stretches P–O antisymmetrically"}, {"frequency_cm-1": 1122, "symmetry": "Eg", "relative_intensity": null, "raman_active": true, "kinetic_energy": "O 62%, P 38%", "motion": "stretches P–O antisymmetrically"}, {"frequency_cm-1": 1165, "symmetry": "A1g", "relative_intensity": null, "raman_active": true, "kinetic_energy": "O 90%", "motion": "stretches P–O symmetrically"}]}, "ground_state": {"method": "r²SCAN+rVV10", "program": "dft", "energy_above_hull_meV_per_atom": 0, "magnetic_order": "none"}, "notes_on_the_results": {"notes": ["The Born charges, as means over directions and each element's atoms, are 5.45 for Hf, 4.09 for P, −1.95 for O and −0.97 for F. A line's dipole needn't follow from the mean Born charges, since their principal values run from −3.74 to −0.98 for O and from −1.57 to −0.67 for F.", "The lowest vibration at Γ, at 8 cm⁻¹, is too near zero to tell whether the crystal would distort."]}, "run_times": {"this_property": ["r²SCAN+rVV10 finite-difference Γ-point phonons with their ground state (11 atoms, 72 k-points): 26 s on 16 vCPUs (AMD EPYC).", "r²SCAN DFPT permittivity and Born charges with their ground state (11 atoms, 72 k-points, further k-points of its own for the field's response): 12 s on 16 vCPUs (AMD EPYC).", "Together these used 10 vCPU-minutes."]}}